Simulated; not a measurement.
{"formula": "C12H22N2O3S", "space_group": "Pc", "property": "spin–orbit splittings at the band edges", "method": {"name": "r²SCAN with spin–orbit coupling", "program": "dft", "known_error": "In our tests on 11 semiconductors with no atom heavier than tellurium, r²SCAN's split-off energies were typically 5% under the measured ones (in Carrier and Wei, arXiv:cond-mat/0403409), while its gaps are usually too narrow, and its spin splittings have had only one test against measurement (Sakano et al., arXiv:1205.3005)."}, "notes": ["The bands, and so the gap, were made self-consistent with spin–orbit coupling, with no atom moved.", "Coordinates of k are in the reciprocal axes of the conventional cell.", "The remaining notes are on the crystal's structure and ground state.", "In a crystal of molecules, the gap in r²SCAN+rVV10 was typically 35 to 45% narrower than by G₀W₀ in our tests."], "caution": "The crystal's structure or ground state is in some doubt; see the notes after the results.", "structure": {"cell": {"a": 9.583, "b": 6.387, "c": 14.152, "beta": 128.5}, "sites": [["C", "2a", 0, 0.0423, 0], ["C", "2a", 0.0566, 0.3996, 0.0705], ["C", "2a", 0.1148, 0.1933, 0.0857], ["C", "2a", 0.2123, 0.3189, 0.4139], ["C", "2a", 0.2579, 0.4535, 0.9127], ["C", "2a", 0.4573, 0.4141, 0.9964], ["C", "2a", 0.6826, 0.1235, 0.0877], ["C", "2a", 0.6968, 0.1128, 0.5888], ["C", "2a", 0.7698, 0.3045, 0.882], ["C", "2a", 0.83, 0.0957, 0.9001], ["C", "2a", 0.8874, 0.1901, 0.679], ["C", "2a", 0.886, 0.4545, 0.97], ["H", "2a", 0.0454, 0.1181, 0.5124], ["H", "2a", 0.0679, 0.2974, 0.3557], ["H", "2a", 0.1456, 0.5168, 0.1374], ["H", "2a", 0.2035, 0.4063, 0.8214], ["H", "2a", 0.196, 0.3533, 0.9402], ["H", "2a", 0.2647, 0.2159, 0.381], ["H", "2a", 0.2669, 0.269, 0.5049], ["H", "2a", 0.4317, 0.1268, 0.9178], ["H", "2a", 0.4309, 0.1166, 0.0368], ["H", "2a", 0.5216, 0.489, 0.9633], ["H", "2a", 0.5202, 0.4681, 0.0882], ["H", "2a", 0.5186, 0.2383, 0.734], ["H", "2a", 0.5478, 0.4909, 0.783], ["H", "2a", 0.6154, 0.1793, 0.6113], ["H", "2a", 0.639, 0.1661, 0.4976], ["H", "2a", 0.7505, 0.2001, 0.0575], ["H", "2a", 0.7366, 0.1847, 0.1767], ["H", "2a", 0.7398, 0.0216, 0.3341], ["H", "2a", 0.8396, 0.3855, 0.4584], ["H", "2a", 0.8908, 0.3611, 0.6798], ["H", "2a", 0.946, 0.1382, 0.7703], ["H", "2a", 0.9725, 0.1338, 0.6577], ["O", "2a", 0.3162, 0.0638, 0.7645], ["O", "2a", 0.4197, 0.0526, 0.1555], ["O", "2a", 0.4186, 0.297, 0.2879], ["N", "2a", 0.491, 0.1847, 1.0039], ["N", "2a", 0.6044, 0.3586, 0.7804], ["S", "2a", 0.3325, 0.1169, 0.2077]], "relaxed_in": "r²SCAN+rVV10", "starting_structure": "a measured one from the Crystallography Open Database"}, "values": {"r²SCAN_gap_without_the_coupling_eV": 3.8, "r²SCAN_gap_with_the_coupling_eV": 3.8, "valence_top_at": "zone-boundary point k = (0.5, 0, 0)", "conduction_bottom_at": "near k = (0, 0.33, 0)", "valence_spin_splitting_meV": 0, "valence_spin_splitting_coefficient_α_eV_Å": "under 0.05", "conduction_spin_splitting_meV": 0, "conduction_spin_splitting_coefficient_α_eV_Å": "under 0.05"}, "ground_state": {"method": "r²SCAN+rVV10", "program": "dft", "energy_above_hull_meV_per_atom": 112, "magnetic_order": "none"}, "notes_on_the_results": {"notes": ["Without the coupling, neither edge is a threefold level that lies clear of the other bands, so no split-off energy is given.", "Spins at the valence edge: the band's two branches lie within 1 meV of each other. Near the zone-boundary point k = (0.5, 0, 0) they have no splitting that is linear in k, or one with a coefficient under 0.05 eV Å.", "Spins at the conduction edge: the band's two branches lie within 1 meV of each other. Near the zone-boundary point k = (0, 0.5, 0) they have no splitting that is linear in k, or one with a coefficient under 0.05 eV Å.", "The remaining notes are on the crystal's structure and ground state.", "Its volume ends 7% smaller and its cell's a ends 7% shorter than in the measured structure from which it began. The calculation leaves out thermal and zero-point expansion."]}, "run_times": {"this_property": ["r²SCAN single point, 2 runs (80 atoms): 20 s (18 k-points) and 44 s (60 k-points) on 16 vCPUs (Intel Xeon).", "r²SCAN single point with band energies, 2 runs (80 atoms, 18 k-points): 41 s (bands at 24 k-points) and 85 s (bands at 67 k-points) on 16 vCPUs (Intel Xeon).", "r²SCAN+SOC single point with band energies (80 atoms, 18 k-points, with a search for the band edges over many further k-points): 4.2 min on 16 vCPUs (Intel Xeon).", "Together these used 2.0 vCPU-hours."]}}